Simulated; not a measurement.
{"formula": "CdSiP2", "space_group": "I-42d", "property": "point defect", "of": {"defect": "Al on Si's site"}, "method": {"name": "r²SCAN supercell at one k-point, searched from several starting structures in PBEsol, corrected for its size, and set against HSE06's band edges, with the energies of the states that are stable or nearly so from a larger supercell of 96 atoms", "program": "VASP 6.6.1, with our DFT code for the band edges and the permittivity, and pydefect 0.10.1 for the correction", "known_error": "Twenty-four acceptors' levels were 0.26 eV from measured ones on average, and mostly too deep; formation energies were 0.5 eV off for Schottky and Frenkel pairs, nearly all in halides, and a like calculation of neutral oxygen vacancies was 0.8 eV off; those tests had no larger supercell, with which 21 acceptors' error fell from 0.22 to 0.16 eV."}, "notes": ["Charges from +1 to −1 were calculated, in a supercell of 48 atoms whose images lie 10.4 Å apart. There, at one mean-value k-point, away from Γ, VASP relaxed nine defect structures with PBEsol, and then, with r²SCAN, the best at each charge that the defect held. A relaxation stops, often at its first step in the second functional, once it is predicted to gain under 4 meV more in the first or 8 meV in the second, and that gain is counted. One that runs out of steps may have up to 50 meV left. The size correction (after Kumagai and Oba) uses a static permittivity of 11.8 to 12.3 by axis.", "The remaining notes are on the crystal's structure and ground state.", "The gap in r²SCAN is typically 20 to 30% too narrow, by our tests."], "caution": "Some of these results are doubtful; see the notes after them.", "values": {"host_band_gap_eV": 2.01, "stable_charges": [1, -1], "further_charges_may_be_stable": true, "transition_levels": [{"charges": "+1/-1", "above_valence_band_eV": 0.09, "below_conduction_band_eV": 1.92}], "formation_energy_with_fermi_level_at_valence_band_top_eV": {"+1": 1.06, "-1": 1.24}, "formation_energy_with_fermi_level_in_mid_gap_eV": 0.24, "growth_for_these_energies": {"favours_the_defect": "most", "chemical_potentials_from_elements_at_0_K_eV": {"Al": -1.22, "Si": -0.55}, "in_equilibrium_with": ["solid CdP₂ from the Materials Project", "solid Cd₃P₂ from the Materials Project", "solid AlP from the Materials Project"]}}, "structure": {"cell": {"a": 5.694, "c": 10.482}, "sites": [["Cd", "4a", 0, 0, 0], ["Si", "4b", 0, 0, 0.5], ["P", "8d", 0.2962, 0.25, 0.125]], "relaxed_in": "r²SCAN", "starting_structure": "a calculated one from the Open Quantum Materials Database"}, "ground_state": {"method": "r²SCAN", "program": "our DFT code", "energy_above_hull_meV_per_atom": 0, "magnetic_order": "none"}, "notes_on_the_results": {"notes": ["Aligned by the mean electrostatic potential, HSE06's valence-band top lies 0.30 eV below r²SCAN's, and its conduction-band bottom 0.10 eV above r²SCAN's, whose gap is 1.61 eV with the supercell's settings. Unless it is said below, a deep level stays put while those edges move, so its depth changes by that edge's shift.", "With r²SCAN, VASP also relaxed the states that are stable or nearly so in a larger supercell, of 96 atoms whose images lie 13.2 Å apart, and corrected them likewise. That changed their energies by −0.09 eV at +1, +0.01 eV at 0 and 0.00 eV at −1. The results include those changes, while the structures and any other state's energy are the first cell's. Counting from the valence-band top, the first cell alone gave (+1/−1) at 0.05 eV.", "The level (+1/−1) takes more than one electron at once, but there the charge 0 lies 0.06 eV higher by a hydrogen-like estimate, so near that a negative U isn't shown.", "At a charge of −1, it has 4 P at 2.33 Å, where Si had 4 P at 2.26 Å. At a charge of +1, it has 4 P at 2.26 to 2.35 Å, where Si had 4 P at 2.26 Å, and lies 0.4 Å off the site, and 2 P atoms have moved 0.7 to 0.8 Å off their sites.", "With the Fermi level less than 0.77 eV below the conduction-band bottom its energy is below zero, so it would form until it had pushed the Fermi level back.", "The level (+1/−1) lies inside r²SCAN's own valence band, and would leave the gap if it moved with that edge to HSE06's. The level (+1/−1) lies so near the valence-band top that the charge +1 may not be stable. This Al has no valence electron left to give once the defect's charge is −1, so at +1 the further holes are on the host's atoms, some of which may have formed a new bond. Only the nearest neighbours are listed, so longer bonds may be left out."]}, "run_times": {"this_property": ["Our DFT code, r²SCAN single point (8 atoms, 75 k-points): 7 s on 4 vCPUs (AMD EPYC).", "Our DFT code, HSE06 single point with band energies (8 atoms, 75 k-points, bands at 3 k-points): 36 s on 16 vCPUs (AMD EPYC).", "Our DFT code, r²SCAN single point with band energies (8 atoms, 5×5×5 k-mesh, bands at 4 k-points): 8 s on 4 vCPUs (AMD EPYC).", "Our DFT code, r²SCAN DFPT Γ-point phonons, permittivity and Born charges with their ground state (8 atoms, 5×5×5 k-mesh, further k-points of its own for the field's response): 20 s on 16 vCPUs (AMD EPYC).", "pydefect, finite-size charge corrections, 9 runs: 2 s each on 4 vCPUs (Intel Xeon), summing to 18 s.", "Its runs, timed or not, include those on the perfect crystal, and any on an element, but not those behind its hull of competing phases."]}}